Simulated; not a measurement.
{"formula": "TaCr2", "space_group": "P6_3/mmc", "property": "surface energy and work function", "of": {"face": "(0 0 0 1)", "terminations": ["Ta, with Cr at 0.48 Å beneath it as cut", "3 Cr, with Ta at 1.52 Å beneath it as cut"]}, "method": {"name": "r²SCAN on a slab", "program": "dft", "known_error": "In our r²SCAN tests, work functions were 0.2 eV too low on average and up to 0.7 (37 faces of 16 crystals), and five elements' mean surface energies within 21% of measurement; compounds' are untested."}, "notes": ["The slab has no spin, so any moment that Cr would take up at the face is left out.", "The surface stress is rough: in our test on one face of a metal, it went from 0.8 to 1.9 N/m with the mesh and the thickness.", "The cut breaks 43.8 Ta–Cr (2.84 to 2.87 Å), 14.6 Cr–Cr (2.46 Å) and 4.9 Ta–Ta (3.04 Å) bonds per nm², for the two new faces together.", "The slab's two sides differ, so its energy and stress are their means, and any pair of numbers is in the order of the terminations.", "The slab is bare and stoichiometric. A learned potential (PET-OMat) chose its cut and starting positions, from which r²SCAN relaxed it, with its middle held. A reconstruction may have been missed, and no other thickness was tried.", "The values leave out spin–orbit coupling.", "The remaining notes are on the crystal's structure and ground state.", "A real form can lie above another if it is made at high pressure or temperature. DFT can also misrank two forms, as r²SCAN puts rutile above anatase, and hcp Co above bcc.", "r²SCAN puts the magnetic metals Cr, Fe and Co too low in energy beside many of their compounds, so one that has been made can seem unstable, most of all where that element is among its competing phases."], "caution": "The crystal's structure or ground state is in some doubt; see the notes after the results.", "values": {"mean_surface_energy_J_per_m2": 3.68, "work_function_eV": [4.39, 5.01], "mean_tensile_surface_stress_averaged_over_directions_N_per_m": 3.7, "outer_atoms_move_out_from_slab_middle_A": [{"Ta": -0.19}, {"Cr": -0.1}]}, "structure": {"cell": {"a": 4.868, "c": 7.996}, "sites": [["Ta", "4f", "1/3", "2/3", 0.06], ["Cr", "2a", 0, 0, 0], ["Cr", "6h", 0.8302, 0.6604, 0.25]], "relaxed_in": "r²SCAN", "starting_structure": "a measured one from the Crystallography Open Database", "slab": {"atoms": 24, "thickness_A": 16.0, "surface_cell": {"a": 4.87, "b": 4.87, "gamma": 120.0}}}, "ground_state": {"method": "r²SCAN", "program": "dft", "energy_above_hull_meV_per_atom": 72, "magnetic_order": "none"}, "notes_on_the_results": {"notes": ["The remaining notes are on the crystal's structure and ground state.", "Another structure of this formula, one from the Materials Project in space group Fd-3m, lies 12 meV per atom below the crystal."]}, "run_times": {"this_property": ["The learned potential PET-OMat, first guess at the structure, which DFT may not use (12 atoms): 10 s on 4 vCPUs (AMD EPYC).", "The learned potential PET-OMat, screening and relaxations of candidate slabs, 4 runs (at most 112 atoms): from 54 s (1 face) to 3.6 min (12 faces) on 16 vCPUs (AMD EPYC), summing to 6.6 min.", "r²SCAN relaxation in a fixed cell, 6 runs (cell with vacuum): from 32 s (24 atoms, 64 k-points, 6 steps) to 6.6 min (72 atoms, 16 k-points, 9 steps) on 16 vCPUs (AMD EPYC), summing to 20 min.", "r²SCAN single point, 12 runs: from 11 s (12 atoms, 1,296 k-points) to 3.5 min (72 atoms, 36 k-points, cell with vacuum) on 16 vCPUs (AMD EPYC), summing to 19 min.", "Together these used 12 vCPU-hours.", "These runs were for 6 cuts of its faces together."]}}